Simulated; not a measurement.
{"material": "amorphous SiO₂/largely crystalline HfO₂ with an oxide layer of 75% Ho and 25% Ge", "family": "dipole layers between amorphous silica and largely crystalline hafnia", "design": {"dopant": "Ho", "codopant": "Ge", "share": 25}, "added_cations_1e14_per_cm2": {"Ge": 1.81, "Ho": 5.44}, "method": "Learned potentials made this structure. NEP89 quenched the two films, and PET-MAD relaxed them, and then, with every mass set to 25 u, melted the middle of the stack at 5000 K, held it at 3200 K for 4.5 ps, cooled it to 1400 K in 9 ps and then to 100 K, and relaxed it. r²SCAN in our DFT code at 500 eV (PAW, Γ point, dipole correction) then relaxed it for up to 12 steps, towards 0.12 eV/Å. Atoms tagged 0 stayed where the potentials put them, and those tagged 2 moved as one body. The undoped stacks' and crystalline oxides' values were calculated beforehand in our DFT code, with the same PAW files. A threshold shift is the vacuum step of a blank, which is the same stack with a layer of HfO₂, less this stack's. The learned potential is poor for open 4f shells, so it melted Y in place of Ho, and only the DFT relaxation tells the two apart. There Ho is trivalent, with its 4f electrons held in the core, so their levels are left out of the gap.", "check_against_measurements": "This method missed its check: for six elements, differences between mean shifts were 0.32 V off, where 0.25 was allowed and predicting no change gives 0.44. That supports a large change's direction, and not its size. The other quantities are unchecked. No measured shift was compared for Ge. No measured shift was compared for Ho.", "limits": "There is no silicon channel, gate metal or fixed charge, and the layer was put at the interface by hand. The potentials have no explicit long-range electrostatics. PET-MAD's energies favour large dipoles more than r²SCAN's do, so it probably exaggerates differences between layers. The slab's free faces can set its gap. The melt's height is fixed by an assumed volume for each oxide, which the added thickness mostly repeats.", "note": "This is one small glass. Its step scatters from glass to glass by 0.6 to 1.2 V, depending on the layer, so only the mean of many is a prediction. A state's shares are as our DFT code divides it among the atoms, and another division would give other shares.", "caution": "Some of these results are doubtful; see the notes after them.", "zero_of_the_shifts": "The blank only adds HfO₂ to HfO₂, which should shift nothing, yet its vacuum step lies 0.26 ± 0.05 V from that of the stack with no layer, for an unknown cause. So the zero of these shifts is unsure by about that much, and those from the blank were mostly more negative than the measured ones.", "threshold_shift_of_all_cells_V": {"mean": -0.332, "standard_error": 0.077, "cells": 127, "mean_from_the_stack_with_no_layer": -0.067}, "r2SCAN": {"vacuum_step_hafnia_less_silica_eV": -0.714, "slab_gap_eV": 4.364, "highest_filled_state_shares": {"Si": 0.01, "O": 0.95, "Hf": 0.02, "Ho": 0.01, "Ge": 0.01}, "lowest_empty_state_shares": {"Si": 0.1, "O": 0.59, "Hf": 0.05, "Ho": 0.23, "Ge": 0.03}, "threshold_shift_V": -1.138, "largest_force_left_eV_per_angstrom": 0.06, "dopants": {"Ge": {"effective_coordination_number": 3.93, "oxygen_bond_angstrom": 1.766, "share_of_its_oxygens_on_Si": 0.0, "share_of_its_oxygens_on_Hf": 0.62}, "Ho": {"effective_coordination_number": 5.01, "oxygen_bond_angstrom": 2.221, "share_of_its_oxygens_on_Si": 0.31, "share_of_its_oxygens_on_Hf": 0.58}}, "Si_O_Si_bridges": 44, "oxygens_on_one_Si": 7, "O_O_bonds": 0}, "structure_from_the_learned_potentials": {"cell_angstrom": [10.5, 10.5, 29.0], "elements": "Si Si Si O O O O O Si O O O O O O O O O Si O Si O O O Si O O O O O Si O Si O O Si Si O Si Si Si O O O Si O O O Si O O Si O Si Si O O O O O O O O Si O O O Si Si O Si Si Hf O O Hf Hf O Hf O O O O O O Hf O Hf O Hf Hf O O Hf Hf O O O O Hf O O Hf O O O O Hf Hf Hf O Hf O O O O O Hf O O O O O Hf O Hf Hf O Hf O O O Hf O Hf O O O O O Hf O O O O Ho O O Ho O O O O O Ge Ho O O O O Ho Ho Ho Ge O", "tags": "101000110010010110110100101010110101100011110110011011010001100101011000122122212221121222221212122211121121112211112121112121221111222221211121111111111111111111111", "positions_angstrom": [[4.839, 8.283, 11.228], [5.356, 6.507, 5.751], [5.482, 1.699, 9.095], [4.18, 5.397, 5.59], [1.628, 4.806, 5.518], [1.114, 8.47, 7.685], [4.733, 2.553, 10.266], [5.153, 4.231, 12.252], [8.049, 5.33, 5.963], [6.78, 2.412, 8.416], [2.73, 3.791, 14.948], [6.089, 2.103, 5.899], [2.906, 4.525, 7.814], [3.416, 2.349, 12.725], [0.042, 10.028, 5.886], [0.029, 4.836, 11.807], [4.967, 6.823, 12.058], [6.75, 5.894, 5.158], [2.931, 5.581, 9.005], [5.839, 9.358, 11.96], [1.043, 8.726, 6.093], [5.394, 8.041, 9.724], [2.514, 9.02, 5.534], [9.442, 9.755, 8.219], [0.688, 1.859, 9.316], [4.476, 9.098, 7.437], [3.279, 8.672, 11.215], [7.927, 3.803, 6.471], [0.956, 8.848, 18.089], [8.487, 1.21, 6.668], [8.99, 4.687, 11.122], [9.988, 1.681, 13.093], [0.017, 8.71, 8.843], [1.045, 7.348, 11.833], [3.513, 2.834, 5.877], [3.305, 2.325, 14.401], [9.217, 1.659, 11.681], [0.571, 7.324, 5.432], [4.574, 1.642, 6.25], [4.758, 7.742, 8.271], [4.753, 2.633, 11.881], [10.05, 1.345, 10.307], [6.05, 0.417, 9.925], [5.908, 1.564, 12.368], [0.358, 5.767, 5.871], [1.862, 2.708, 9.762], [0.9, 9.265, 10.059], [5.62, 6.753, 7.334], [9.351, 6.058, 8.397], [1.571, 5.7, 9.857], [9.097, 4.889, 9.498], [4.083, 9.208, 5.856], [4.135, 5.257, 10.063], [1.282, 5.808, 11.446], [9.804, 0.37, 7.09], [9.662, 7.404, 9.232], [4.896, 7.964, 5.132], [0.142, 5.61, 7.492], [4.504, 1.344, 7.855], [8.552, 3.13, 11.416], [2.66, 5.336, 12.23], [0.369, 1.413, 7.795], [4.37, 0.25, 5.432], [4.172, 5.424, 11.654], [9.456, 5.36, 5.136], [1.303, 9.945, 12.495], [3.315, 7.041, 8.437], [1.639, 8.832, 11.455], [6.498, 0.282, 11.477], [8.207, 6.273, 7.283], [3.06, 4.377, 6.191], [7.349, 2.369, 6.88], [6.301, 7.686, 18.163], [9.901, 5.186, 23.812], [6.404, 7.993, 23.867], [8.201, 10.26, 19.753], [1.154, 9.144, 23.436], [9.903, 10.436, 23.813], [8.151, 3.894, 23.441], [2.87, 1.062, 20.254], [1.153, 7.674, 22.046], [1.151, 5.15, 21.854], [2.901, 5.187, 23.808], [8.36, 9.092, 17.942], [1.108, 8.262, 14.769], [2.903, 1.311, 22.338], [8.001, 6.335, 18.195], [8.155, 9.143, 23.441], [6.399, 2.744, 23.868], [6.402, 1.307, 22.343], [1.152, 3.894, 23.436], [8.15, 2.423, 22.054], [6.364, 3.752, 19.519], [2.903, 6.56, 22.338], [7.974, 5.076, 19.775], [4.661, 10.4, 21.855], [6.432, 1.024, 20.165], [2.903, 7.997, 23.863], [4.658, 5.151, 21.856], [4.653, 3.894, 23.438], [4.668, 8.879, 18.06], [9.112, 3.909, 18.643], [1.134, 10.136, 19.706], [8.153, 7.673, 22.052], [6.508, 9.013, 19.749], [0.171, 5.294, 14.857], [8.152, 5.147, 21.858], [3.901, 4.991, 16.191], [9.922, 7.573, 18.506], [2.865, 2.314, 18.69], [4.655, 7.675, 22.05], [9.9, 1.308, 22.34], [2.886, 9.106, 19.924], [2.462, 6.399, 16.216], [4.767, 6.213, 17.936], [6.281, 6.296, 20.162], [8.152, 10.398, 21.858], [6.404, 2.085, 18.217], [6.402, 5.184, 23.815], [9.84, 9.006, 20.042], [10.008, 1.12, 20.152], [2.975, 6.27, 20.119], [1.151, 10.4, 21.854], [10.089, 2.195, 18.151], [9.906, 7.996, 23.864], [4.67, 10.129, 19.695], [4.656, 9.144, 23.438], [1.15, 2.423, 22.047], [1.309, 5.02, 19.794], [4.575, 1.158, 18.308], [1.165, 3.512, 18.47], [9.837, 6.135, 20.208], [6.404, 6.558, 22.342], [4.653, 2.425, 22.048], [9.902, 6.559, 22.339], [6.403, 10.434, 23.817], [2.904, 10.437, 23.806], [4.14, 3.731, 17.806], [2.9, 2.746, 23.862], [1.983, 1.432, 14.724], [4.661, 4.955, 19.631], [1.3, 1.012, 18.131], [9.903, 2.746, 23.865], [5.284, 5.496, 15.018], [9.834, 6.96, 16.528], [2.838, 7.66, 18.239], [6.985, 3.341, 16.795], [4.783, 2.181, 14.975], [0.485, 10.249, 14.391], [1.033, 6.303, 18.381], [8.895, 10.103, 15.142], [9.921, 2.775, 16.209], [8.269, 1.252, 18.336], [7.939, 4.206, 14.454], [0.813, 6.779, 15.547], [6.931, 2.208, 14.98], [6.69, 0.58, 16.466], [6.754, 8.152, 16.209], [7.975, 5.713, 11.759], [8.083, 0.453, 11.714], [8.79, 4.802, 16.443], [0.499, 3.26, 14.368], [6.782, 5.702, 13.53], [7.717, 9.633, 16.306], [3.041, 3.759, 20.117]]}, "structure_after_r2SCAN": {"cell_angstrom": [10.5, 10.5, 29.0], "elements": "Si Si Si O O O O O Si O O O O O O O O O Si O Si O O O Si O O O O O Si O Si O O Si Si O Si Si Si O O O Si O O O Si O O Si O Si Si O O O O O O O O Si O O O Si Si O Si Si Hf O O Hf Hf O Hf O O O O O O Hf O Hf O Hf Hf O O Hf Hf O O O O Hf O O Hf O O O O Hf Hf Hf O Hf O O O O O Hf O O O O O Hf O Hf Hf O Hf O O O Hf O Hf O O O O O Hf O O O O Ho O O Ho O O O O O Ge Ho O O O O Ho Ho Ho Ge O", "tags": "101000110010010110110100101010110101100011110110011011010001100101011000122122212221121222221212122211121121112211112121112121221111222221211121111111111111111111111", "positions_angstrom": [[4.811, 8.272, 11.231], [5.356, 6.507, 5.751], [5.477, 1.705, 9.09], [4.18, 5.397, 5.59], [1.628, 4.806, 5.518], [1.114, 8.47, 7.685], [4.74, 2.575, 10.243], [5.107, 4.22, 12.252], [8.049, 5.33, 5.963], [6.78, 2.412, 8.416], [2.604, 3.765, 14.81], [6.089, 2.103, 5.899], [2.906, 4.525, 7.814], [3.347, 2.317, 12.632], [0.042, 10.028, 5.886], [-0.019, 4.837, 11.764], [4.93, 6.817, 12.053], [6.75, 5.894, 5.158], [2.921, 5.581, 9.006], [5.807, 9.356, 11.954], [1.043, 8.726, 6.093], [5.383, 8.034, 9.729], [2.514, 9.02, 5.534], [9.442, 9.755, 8.219], [0.696, 1.855, 9.316], [4.476, 9.098, 7.437], [3.255, 8.673, 11.21], [7.927, 3.803, 6.471], [0.758, 8.749, 17.957], [8.487, 1.21, 6.668], [8.94, 4.685, 11.103], [9.923, 1.66, 13.05], [0.017, 8.71, 8.843], [1.014, 7.344, 11.802], [3.513, 2.834, 5.877], [3.199, 2.294, 14.305], [9.166, 1.657, 11.639], [0.571, 7.324, 5.432], [4.574, 1.642, 6.25], [4.758, 7.742, 8.271], [4.715, 2.631, 11.857], [10.043, 1.355, 10.294], [6.011, 0.407, 9.911], [5.872, 1.558, 12.349], [0.358, 5.767, 5.871], [1.892, 2.677, 9.748], [0.896, 9.273, 10.054], [5.62, 6.753, 7.334], [9.351, 6.058, 8.397], [1.55, 5.694, 9.837], [9.061, 4.889, 9.478], [4.083, 9.208, 5.856], [4.116, 5.256, 10.067], [1.246, 5.802, 11.424], [9.804, 0.37, 7.09], [9.663, 7.403, 9.226], [4.896, 7.964, 5.132], [0.142, 5.61, 7.492], [4.504, 1.344, 7.855], [8.506, 3.122, 11.367], [2.619, 5.337, 12.214], [0.369, 1.413, 7.795], [4.37, 0.25, 5.432], [4.136, 5.419, 11.66], [9.456, 5.36, 5.136], [1.268, 9.937, 12.496], [3.315, 7.041, 8.437], [1.616, 8.828, 11.455], [6.459, 0.274, 11.46], [8.207, 6.273, 7.283], [3.06, 4.377, 6.191], [7.349, 2.369, 6.88], [6.092, 7.63, 17.976], [9.687, 5.079, 23.667], [6.19, 7.886, 23.723], [7.996, 10.161, 19.612], [0.94, 9.037, 23.292], [9.689, 10.329, 23.668], [7.938, 3.786, 23.296], [2.648, 0.972, 20.101], [0.939, 7.567, 21.901], [0.937, 5.043, 21.709], [2.687, 5.079, 23.663], [8.176, 9.022, 17.776], [0.772, 8.248, 14.662], [2.689, 1.203, 22.193], [7.771, 6.239, 18.034], [7.941, 9.036, 23.296], [6.186, 2.636, 23.724], [6.188, 1.2, 22.198], [0.938, 3.787, 23.291], [7.936, 2.315, 21.91], [6.139, 3.676, 19.356], [2.689, 6.453, 22.193], [7.745, 4.997, 19.628], [4.447, 10.292, 21.71], [6.219, 0.926, 20.018], [2.69, 7.889, 23.718], [4.444, 5.043, 21.711], [4.439, 3.787, 23.294], [4.451, 8.806, 17.912], [8.889, 3.817, 18.512], [0.928, 10.049, 19.563], [7.939, 7.566, 21.907], [6.312, 8.924, 19.574], [0.025, 5.222, 14.761], [7.938, 5.04, 21.713], [3.723, 5.013, 16.057], [9.716, 7.479, 18.365], [2.649, 2.245, 18.547], [4.441, 7.567, 21.905], [9.686, 1.201, 22.196], [2.678, 9.017, 19.781], [2.276, 6.426, 16.057], [4.561, 6.16, 17.781], [6.061, 6.207, 20.021], [7.938, 10.291, 21.714], [6.205, 1.99, 18.082], [6.188, 5.077, 23.67], [9.628, 8.912, 19.899], [9.808, 1.026, 20.008], [2.766, 6.192, 19.962], [0.937, 10.292, 21.709], [9.878, 2.103, 18.04], [9.692, 7.888, 23.719], [4.456, 10.051, 19.546], [4.442, 9.037, 23.294], [0.936, 2.316, 21.902], [1.101, 4.946, 19.656], [4.361, 1.103, 18.184], [0.926, 3.411, 18.394], [9.624, 6.047, 20.053], [6.19, 6.45, 22.197], [4.439, 2.317, 21.904], [9.688, 6.452, 22.195], [6.189, 10.327, 23.672], [2.69, 10.329, 23.662], [3.872, 3.702, 17.643], [2.687, 2.639, 23.717], [1.876, 1.404, 14.647], [4.445, 4.875, 19.485], [1.089, 0.924, 17.977], [9.689, 2.638, 23.721], [5.116, 5.487, 14.888], [9.604, 6.863, 16.397], [2.632, 7.578, 18.128], [6.828, 3.249, 16.676], [4.672, 2.138, 14.877], [0.333, 10.261, 14.329], [0.831, 6.2, 18.216], [8.666, 10.202, 15.005], [9.767, 2.711, 16.093], [8.067, 1.162, 18.214], [7.767, 4.133, 14.381], [0.599, 6.742, 15.429], [6.811, 2.12, 14.884], [6.461, 0.509, 16.376], [6.573, 8.112, 16.019], [7.913, 5.692, 11.747], [8.045, 0.444, 11.664], [8.628, 4.686, 16.351], [0.404, 3.209, 14.323], [6.712, 5.691, 13.514], [7.524, 9.602, 16.162], [2.841, 3.672, 19.982]]}, "notes_on_the_results": {"known_limit": "Where our DFT code holds a lanthanide's 4f shell in the core, it uses pslibrary's PAW files with an added f projector. That projector was set by agreement with VASP, so a repeat in VASP isn't wholly independent. "}, "run_times": ["melt and quench of 2 cells with the learned potential PET-MAD, 64 runs (165 atoms): 2,125 to 6,753 s each on 4 vCPUs (AMD EPYC, Intel Xeon).", "r²SCAN relaxation in our DFT code, 128 runs (165 atoms): 125 to 867 s each on 16 vCPUs (AMD EPYC, Intel Xeon).", "HSE06 single point in our DFT code, 4 runs (165 atoms): 452 to 1,089 s each on 16 vCPUs (AMD EPYC, Intel Xeon)."]}